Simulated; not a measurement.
{"formula": "Al4SnO7", "space_group": "Pmn2_1", "property": "point defect", "of": {"defect": "interstitial Sn"}, "method": {"name": "r²SCAN supercell at one k-point, searched from several starting structures in PBEsol, relaxed in VASP, given its energies by single points in our DFT code, corrected for its size, and set against HSE06's band edges", "program": "VASP 6.6.1 for the supercells' structures, with our DFT code for their energies, our DFT code for the band edges and the permittivity, and pydefect 0.10.1 for the correction", "known_error": "This sort of defect wasn't checked systematically, but donors' levels deeper than 0.1 eV were 0.4 eV from measured ones on average, and anion vacancies' 0.6 eV; formation energies were 0.5 eV off for Schottky and Frenkel pairs, nearly all in halides, and a like calculation of neutral oxygen vacancies was 0.8 eV off. All those tests but the oxygen vacancies' had VASP's energies for the supercells, and not our DFT code's. The cells weren't relaxed again in our DFT code, which would usually change the energies only slightly. A capture's relaxation and emission peak are more sensitive to that."}, "notes": ["Charges from +4 to 0 were calculated, in a supercell of 96 atoms whose images lie 10.4 Å apart. There, at one mean-value k-point, away from Γ, VASP relaxed 19 defect structures with PBEsol, and then, with r²SCAN, the best at each charge that the defect held. A relaxation stops, often at its first step in the second functional, once it is predicted to gain under 4 meV more in the first or 8 meV in the second, and that gain is counted. One that runs out of steps may have up to 50 meV left. The size correction (after Kumagai and Oba) uses a static permittivity of 5.7 to 8.5 by axis.", "The remaining notes are on the crystal's structure and ground state.", "The gap in r²SCAN is typically 20 to 30% too narrow, by our tests."], "caution": "Some of these results are doubtful; see the notes after them.", "values": {"host_band_gap_eV": 4.67, "stable_charges": [4, 2, 1, 0], "further_charges_may_be_stable": true, "transition_levels": [{"charges": "+4/+2", "above_valence_band_eV": null, "below_conduction_band_eV": null}, {"charges": "+2/+1", "above_valence_band_eV": 1.97, "below_conduction_band_eV": 2.7}, {"charges": "+1/0", "above_valence_band_eV": 2.98, "below_conduction_band_eV": 1.69}], "formation_energy_with_fermi_level_at_valence_band_top_eV": {"+4": null, "+3": null, "+2": -1.71, "+1": 0.26, "0": 3.24}, "formation_energy_with_fermi_level_in_mid_gap_eV": 2.59, "growth_for_these_energies": {"favours_the_defect": "most", "chemical_potentials_from_elements_at_0_K_eV": {"Sn": 0.0}, "in_equilibrium_with": ["the phases into which the crystal would decompose, in its place", "elemental Sn"]}, "unpaired_electrons": {"+4": 0, "+2": 0, "+1": 1, "0": 0}, "capture_of_a_carrier": {"charge_before": 2, "captures": "electron", "zero_phonon_line_eV": 2.7, "relaxation_energy_eV": null, "mean_phonon_energy_meV": null, "huang_rhys_factor": null, "classical_barrier_to_nonradiative_capture_eV": null, "emission_peak_if_radiative_eV": null, "emission_width_at_300_K_eV": null}}, "structure": {"cell": {"a": 12.64, "b": 5.177, "c": 4.966}, "sites": [["Al", "4b", 0.1207, 0.1699, 0], ["Al", "4b", 0.2443, 0.6732, 0.0139], ["Sn", "2a", 0, 0.6663, 0.3401], ["O", "2a", 0, 0.3104, 0.1005], ["O", "4b", 0.1237, 0.8375, 0.0835], ["O", "4b", 0.1479, 0.1957, 0.6646], ["O", "4b", 0.2199, 0.3643, 0.1676]], "relaxed_in": "r²SCAN", "starting_structure": "a calculated one from the Alexandria database"}, "ground_state": {"method": "r²SCAN", "program": "our DFT code", "energy_above_hull_meV_per_atom": 110, "magnetic_order": "none"}, "notes_on_the_results": {"notes": ["Aligned by the mean electrostatic potential, HSE06's valence-band top lies 0.50 eV below r²SCAN's, and its conduction-band bottom 0.22 eV above r²SCAN's, whose gap is 3.95 eV with the supercell's settings. These values leave out spin–orbit coupling, which narrows the ground state's gap by 0.02 eV. Unless it is said below, a deep level stays put while those edges move, so its depth changes by that edge's shift.", "The formation energies and levels are from single points in our DFT code with r²SCAN, at the same k-point, on the structures that VASP relaxed: the perfect cell's and the defect's at charges of +4, +3, +2, +1 and 0. The elements' energies are our DFT code's too, as the chemical potentials are. The structures, the spins, the orbitals that decide which states count and the relaxation that follows a capture are VASP's. So are r²SCAN's own gap and band edges above, and the energy by which the perfect crystal traps a carrier, which therefore compares only roughly with the energies here.", "A charge between +4 and +2 may be stable too.", "At a charge of +2, it has 3 O at 2.13 to 2.30 Å. At a charge of +1, with one unpaired electron and 72% of the atoms' spin on three Sn, it has 3 O at 2.23 to 2.29 Å, and one Sn atom has moved 1.3 Å away from it. At a charge of +4, it has 5 O at 1.97 to 2.31 Å, and 2 Al atoms have moved 1.3 Å away from it. At a charge of 0, it has 3 O at 2.32 Å, and one Sn atom has moved 1.1 Å away from it.", "These energies put the crystal 110 meV per atom above its competing phases of other formulas, so it is taken as level with them, which narrows the chemical potentials' range or fixes them.", "At a charge of +2 the defect can capture an electron from the conduction-band bottom, which frees 2.70 eV. The energy that the atoms then give to phonons is uncertain, since before they move the captured carrier may lie partly in a band, so it isn't given, and nor is what follows from it. Any error in HSE06's gap passes into these energies. The electron is taken from its band's edge, though by this method it first traps itself in this crystal, by 0.46 eV, which would lower the zero-phonon line by as much.", "At a charge of +4 at least one starting structure didn't settle, or rearranged the whole cell, and is left out. No run was made at a negative charge, since the search stops where PBEsol shows no level of the defect's own for more electrons, so such a state isn't ruled out.", "Where this defect's charge is +4 or +3, an atom has left its site, or a carrier lies some way off, so the defect has no clear centre. The size correction's point charge is then put at whichever of several places, among the defect's parts, makes the correction largest. One point charge describes so extended a defect only roughly, so those energies and their levels are less sure.", "O₂ is taken as no richer than at 1000 K and 1 bar, and all else is at 0 K. With the Fermi level near enough to the valence-band top its energy may be below zero, and if so it would form until it had pushed the Fermi level back. No growth is in equilibrium with so unstable a crystal. Its own atoms' chemical potentials are on average 0.11 eV higher than those that are used, and one element's may be many times that, which would shift the formation energies, but not the levels.", "The size correction reaches 4.5 eV, so the energy at a charge of +4 and +3 is less sure. By this method, the last hole at a charge of +4 is bound hardly more deeply, if at all, than one that traps itself in the perfect crystal, which gains 0.74 eV with its self-interaction avoided. So it may belong or pass to the host, and that charge may not be stable. Each charge's spin was chosen at a k-point that splits degenerate levels, and in PBEsol unless another came close there, so a higher one may be the true one. Only its likeliest places were calculated, so a lower one may have been missed. Only the nearest neighbours are listed, so longer bonds may be left out. HSE06 often makes so wide a gap too narrow, by a few tenths of an eV or, in the widest, by over 2 eV, so levels may lie further from one edge or both than is given, and one just inside the true gap may be missed. The edges' error also passes into the formation energies of charged states, and of those with a shallow or localised carrier.", "At one or more charges, the potentials at the distant atoms, on which the correction for the supercell's size is aligned, disagree among themselves. So that correction is unusually uncertain there, and the values that it's likeliest to spoil aren't given."]}, "run_times": {"this_property": ["Our DFT code, r²SCAN single point (24 atoms, 32 k-points): 14 s on 4 vCPUs (AMD EPYC).", "Our DFT code, HSE06 single point with band energies (24 atoms, 18 k-points, bands at 1 k-point): 74 s on 16 vCPUs (AMD EPYC).", "Our DFT code, r²SCAN single point with band energies (24 atoms, 64 k-points, bands at 4 k-points): 19 s on 4 vCPUs (AMD EPYC).", "Our DFT code, r²SCAN DFPT Γ-point phonons, permittivity and Born charges with their ground state (24 atoms, 32 k-points, further k-points of its own for the field's response): 62 s on 16 vCPUs (AMD EPYC).", "pydefect, finite-size charge corrections, 20 runs: 2 to 3 s each on 4 vCPUs (AMD EPYC), summing to 54 s.", "Our DFT code, r²SCAN single point, 6 runs (1 k-point): from 37 s (97 atoms, charged cell) to 84 s (97 atoms, spin-polarised, charged cell) on 4 vCPUs (Intel Xeon), summing to 6.0 min.", "Its runs, timed or not, include those on the perfect crystal, and any on an element, but not those behind its hull of competing phases."]}}